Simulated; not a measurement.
{"formula": "Fe3CuAl4", "space_group": "P4/mmm", "property": "magnetic ground state among collinear orders", "method": {"name": "r²SCAN", "program": "dft", "known_error": "On metals of V to Ni other than oxides and halides in our tests, it told rightly whether a magnet has a net moment or is an antiferromagnet in 82 of 96, made strong magnets' net moments 14% too large on average, and gave moments to 13 of 22 that have no magnetic order. Its competing phases and elements may have used any of our builds. Put on one zero, their energies agreed within 0.13 meV per atom in nine of ten, but about one magnetic run in fifty ended in another state."}, "notes": ["The moments are spins alone, and a site's is that within a sphere whose radius is about 0.4 of its atom's shortest bond.", "A label such as Fe1 counts that element's sites, in the structure's order.", "r²SCAN puts the magnetic metals Cr, Fe and Co too low in energy beside many of their compounds, so one that has been made can seem unstable, most of all where that element is among its competing phases.", "Plain r²SCAN's moments in the antiferromagnetic metals that we tested were about right where the measured ones are large, but 1 to 2 μB too high where those are about 2 μB or less. Plain r²SCAN also gives moments, small or large, to many metals that have no magnetic order."], "caution": "Some of these results are doubtful; see the notes after them.", "structure": {"cell": {"a": 2.983, "c": 11.169}, "sites": [["Fe", "1a", 0, 0, 0], ["Fe", "2g", 0, 0, 0.2447], ["Cu", "1b", 0, 0, 0.5], ["Al", "2h", 0.5, 0.5, 0.125], ["Al", "2h", 0.5, 0.5, 0.3672]], "relaxed_in": "r²SCAN", "starting_structure": "a calculated one from the Alexandria database"}, "values": {"magnetic_order": "antiferromagnetic", "kind_of_order_is_decided_in_this_method": true, "net_moment_μB_per_formula_unit": 0.0, "site_moments_μB": {"Fe1": [2.2, -2.2], "Fe2": [1.77, -1.77]}, "list_of_orders": [{"order": "the ground state's order (spins opposed in none of the Fe1–Fe2 pairs at 2.73 Å, all of the Fe1–Fe1 pairs at 2.98 Å and none of the Fe2–Fe2 pairs at 5.70 Å)", "energy_meV_per_magnetic_atom": -98}, {"order": "spins opposed in none of the Fe1–Fe2 pairs at 2.73 Å, all of the Fe1–Fe1 pairs at 2.98 Å and all of the Fe2–Fe2 pairs at 5.70 Å", "energy_meV_per_magnetic_atom": -70}, {"order": "spins opposed in all of the Fe1–Fe2 pairs at 2.73 Å, half of the Fe1–Fe1 pairs at 2.98 Å and all of the Fe2–Fe2 pairs at 5.70 Å", "energy_meV_per_magnetic_atom": -18.4}, {"order": "parallel spins", "energy_meV_per_magnetic_atom": 0}]}, "ground_state": {"method": "r²SCAN", "program": "dft", "energy_above_hull_meV_per_atom": 44}, "notes_on_the_results": {"notes": ["By their coarse meshes of k-points, the list's energies can be several meV off.", "Another structure of this formula, one from Alexandria in space group P4/mmm too, with much the same sites but 2% larger in volume, lies 16 meV per atom below the crystal.", "Spins are parallel out to 2.73 Å, and opposed in all of the Fe1–Fe1 pairs at 2.98 Å and in all of the Fe2–Fe2 pairs at 2.98 Å. The spins form alternating (110) layers, 2.1 Å apart.", "This is the lowest state found from 26 collinear starts. The list's distances and energies, per Fe, are from rougher runs with fewer k-points, on one structure close to the final one. With the two compared states relaxed and with the full k-points, this state lies 35 meV per Fe below parallel spins. The list leaves out further states, from −3.7 up."]}}